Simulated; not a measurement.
{"subject": "A step of wet etching: the Si–N bond of Si(NH₂)(OH)₂–NHSiH₃, attacked in water by HO₂⁻, keeping its O–O bond, with 3 further water molecules", "context": "The cluster is a free molecule that stands for one site of silicon nitride, with no lattice to hold it. The etchant is met in the SC-1 clean. Clusters and etchants are crossed systematically, so this needn't be a workable etch, and one step's rate isn't a film's etch rate.", "cluster_smiles": "N[Si:1](O)(O)[NH:2][SiH3]", "etchant_smiles": "[O-:3]O", "numbered_atoms": "1 is the centre, 2 leaves it, and 3 or an atom like it attacks. Protons on N, O, S and halogens are free to move, so the names are of the starting forms.", "total_charge": -1, "method": {"search": "A learned potential (OrbMol-v2), with a correction for the solvent that we fitted to DFT, searched at random for the complexes, intermediates and saddles, with protons passing directly or by way of the other molecules. It kept only paths on which the named etchant breaks the named bond, though a water may bind the centre too, and which leave the cluster's other bonds whole. So an attack by another of the molecules, on another bond or on a capping group may be faster. Most of that search ran on a quicker network that we taught to copy the potential, which then refined the lowest. All structures are closed shells, so no path by way of radicals, or of the solid's own electrons and holes, was searched.", "structures_and_vibrations": "B3LYP-D4 in PySCF, in a C-PCM continuum of water with SMD's radii (but at least 2 Å for metals), then converged the lowest candidates, followed each saddle downhill to both its ends by relaxations in short steps, and gave the vibrations, by differences of its forces. Its basis is def2-SVP on H to F, and def2-TZVP on heavier atoms without the main groups' f functions, with diffuse functions on N, chalcogens and halogens. Every structure, vibration and energy here is from DFT or beyond. ", "energies": "Final energies are single points by PySCF, in the def2-TZVPD basis with density fitting, in SMD's continuum of water at 25 °C, with SMD18's radii for Br and I and at least 2 Å for each metal. Elements past Kr have def2's scalar-relativistic core potentials, and there is no other relativity, no spin–orbit coupling and no counterpoise correction. The second continuum is C-PCM, with 1.2 times the van der Waals radii (1.32 Å for H, and at least 2.4 Å for metals) and no surface tensions. The values in a vacuum are on the same structures. There most ions with two or more negative charges don't bind their last electrons, which only the basis holds in. CCSD(T) is a composite estimate of its basis limit in a vacuum, with ωB97M-V's solvation energy added: Hartree–Fock in quadruple zeta, MP2's correlation extrapolated from triple and quadruple zeta (both by PySCF), and Psi4's DLPNO-CCSD(T) less its local MP2 in triple zeta, with its normal cut-offs, but for a tight one on pairs and looser ones on triples. The bases are jun-cc-pV(n+d)Z for H, B to F and Al to Cl, cc-pwCVnZ for the d block, and aug-cc-pwCVnZ less its highest diffuse shell for the heavier p block, with core potentials from Cu on. The d block's outer cores and the heavier p block's d shells are correlated, and other cores are frozen. On 14 small reactions of ours, the local approximation was 0.014 eV (0.6% of their mean size) from canonical CCSD(T) on average, and at most 0.04 eV (3%), and bound every complex a little too weakly.", "charges_and_bond_orders": "Charges, Wiberg's bond orders (both in intrinsic atomic orbitals) and frontier levels are ωB97M-V's in SMD. Atoms are numbered by their lines in that point's own structure, and angles are in degrees.", "free_energies": "A free energy adds to each method's energy the zero-point and thermal terms of a rigid rotor and harmonic oscillator, with Grimme's free-rotor entropy for soft modes, at 1 mol/L. Each state is the lowest arrangement that was found for it, with no symmetry number or entropy of conformers, so values are for one bond. Changes of conformer and of hydrogen bonds, the moves of protons away from an intermediate's centre or within the reactants' and products' complexes, and a metal's uptake of water are all taken to be fast.", "barriers_and_rates": "The barrier is the largest rise in free energy along the path, from the separate reactants, their complex, or any intermediate that is reached before that rise's top. B3LYP-D4, with estimated thermal terms, judges which minima off the path are so reached. But where such a minimum seemed deep enough to raise the barrier, and its way in lay within about 30 kJ/mol of that top, ωB97M-V at 25 °C settles it for all methods. Every method's barrier is along the path that is lowest by ωB97M-V, which needn't be its own lowest. Rates are Eyring's, with no tunnelling or recrossing. The continuum is that of pure water at 25 °C at every temperature, which is a rough stand-in for a hot or concentrated bath, and its own entropy is counted in the energy. Bringing molecules together costs a gas's entropy here, so a barrier from the separate reactants probably grows too fast with temperature, by roughly 15 kJ/mol in 100 K, and these rates give no reliable activation energy."}, "known_errors": "These calculations missed their check against measurements, in every method. On 31 measured rates of molecules in water, ωB97M-V's barriers are 13 kJ/mol (17%) off on average, which is over a hundredfold in rate. It orders 49 of 53 clearly different pairs of molecules' rates rightly, but its differences are about as far off as the measured ones are large. Against 19 etch rates of Si, Ge and their compounds, each taken as one site's barrier, it's 27 kJ/mol (30%) off, and orders only 16 of 21 clear pairs rightly, so it doesn't predict selectivities. Its 22 activation energies are 30 kJ/mol (51%) too low on average. No molecule tested an oxidation, fluoride's attack on Si, or any bond of Si or Ge but Si–O, and nothing tested HfO₂, ZrO₂, a low-k film or any III–V compound but AlN. For Si–N bonds, ωB97M-V's barriers are 38 kJ/mol (40%) too low on average against six etch rates of silicon nitride, and they wrongly make it faster than silica in dilute HF. In our own tests, three new searches in place of the one, with an earlier and less thorough way of following them up, moved 102 barriers by 4 kJ/mol (6%) on average, 13 of them by over 10, and by at most 26. Converging and vibrating the structures again in a triple-zeta basis on every atom moved 21 smaller cases' barriers by 1.2 kJ/mol (1.4%) on average, and by at most 4. The forces leave out the grid's response. Adding it, on a finer grid, moved 34 structures' free energies by 0.3 kJ/mol on average (0.4% of a typical barrier), and by at most 3.", "separate_reactants": {"about": "The zero of every level is the cluster alone at 1 mol/L, and the etchant together with its waters at 1 mol/L, each in the continuum. The etchant's waters are arranged as in a further search, for forms with fewer hydrogen bonds, whose softer vibrations lower the free energy. ", "cluster": {"centre": "Si2", "centre's_charge": 1.86, "centre's_neighbours": [{"atoms": "Si2–N5", "group": "NH(Si), which leaves", "length_ang": 1.712, "bond_order": 0.77, "charge": -1.21, "hydrogen_bonds_accepted": 0}, {"atoms": "Si2–N1", "group": "NH₂", "length_ang": 1.702, "bond_order": 0.82, "charge": -1.06, "hydrogen_bonds_accepted": 0, "angle_from_the_leaving_atom": 106}, {"atoms": "Si2–O3", "group": "OH", "length_ang": 1.654, "bond_order": 0.73, "charge": -0.92, "hydrogen_bonds_accepted": 0, "angle_from_the_leaving_atom": 109}, {"atoms": "Si2–O4", "group": "OH", "length_ang": 1.652, "bond_order": 0.73, "charge": -0.92, "hydrogen_bonds_accepted": 0, "angle_from_the_leaving_atom": 116}], "highest_filled_eV": -9.801, "lowest_empty_eV": 0.714}, "etchant_with_its_waters": {"molecules": "HO₂⁻ + 3 H₂O", "highest_filled_eV": -8.871, "imaginary_modes_counted_as_real_per_cm": ["54i"]}}, "mechanism": "associative: the centre takes a new group, and the bond breaks afterwards", "lowest_path_found": [{"point": "the reactants' complex", "molecules": "Si₂H₇N₂O₂⁻ + H₂O₂ + 3 H₂O", "free_energy_at_25_C_kJ_per_mol": {"ωB97M-V": 14.2, "PBE0-D3(BJ)": 6.6, "r²SCAN-D4": 3.5, "LC-ωPBE-D3(BJ)": 17.6, "ωB97M-V in C-PCM": 8.1}, "energy_without_thermal_terms_by_ωB97M-V_kJ_per_mol": -69.1, "centre": "Si2", "centre's_charge": 1.8, "centre's_neighbours": [{"atoms": "Si2–N5", "group": "NH(Si), which leaves", "length_ang": 1.731, "bond_order": 0.74, "charge": -1.2, "hydrogen_bonds_accepted": 0}, {"atoms": "Si2–N1", "group": "NH₂", "length_ang": 1.748, "bond_order": 0.7, "charge": -1.03, "hydrogen_bonds_accepted": 1, "angle_from_the_leaving_atom": 108}, {"atoms": "Si2–O3", "group": "OH", "length_ang": 1.67, "bond_order": 0.7, "charge": -0.94, "hydrogen_bonds_accepted": 0, "angle_from_the_leaving_atom": 106}, {"atoms": "Si2–O4", "group": "O", "length_ang": 1.598, "bond_order": 0.93, "charge": -1.07, "hydrogen_bonds_accepted": 2, "angle_from_the_leaving_atom": 115}]}, {"point": "saddle 1", "what": "Between the two ends of its descents, Si2–O7 forms.", "unstable_mode_per_cm": "109i", "that_mode_mostly_changes": ["Si2–O7"], "free_energy_at_25_C_kJ_per_mol": {"ωB97M-V": 41.8, "PBE0-D3(BJ)": 46.3, "r²SCAN-D4": 39.0, "LC-ωPBE-D3(BJ)": 48.6, "ωB97M-V in C-PCM": 41.8}, "energy_without_thermal_terms_by_ωB97M-V_kJ_per_mol": -33.5, "centre": "Si2", "centre's_charge": 1.81, "centre's_neighbours": [{"atoms": "Si2–N5", "group": "NH(Si), which leaves", "length_ang": 1.731, "bond_order": 0.73, "charge": -1.19, "hydrogen_bonds_accepted": 1}, {"atoms": "Si2–N1", "group": "NH₂", "length_ang": 1.728, "bond_order": 0.77, "charge": -1.02, "hydrogen_bonds_accepted": 1, "angle_from_the_leaving_atom": 118}, {"atoms": "Si2–O3", "group": "OH", "length_ang": 1.679, "bond_order": 0.68, "charge": -0.93, "hydrogen_bonds_accepted": 0, "angle_from_the_leaving_atom": 100}, {"atoms": "Si2–O4", "group": "OH", "length_ang": 1.663, "bond_order": 0.72, "charge": -0.92, "hydrogen_bonds_accepted": 0, "angle_from_the_leaving_atom": 116}, {"atoms": "Si2–O7", "group": "O(O)", "length_ang": 2.46, "bond_order": 0.16, "charge": -0.55, "hydrogen_bonds_accepted": 2, "angle_from_the_leaving_atom": 80}]}, {"point": "intermediate 1", "what": "an adduct", "molecules": "Si₂H₉N₂O₄⁻ + 3 H₂O", "free_energy_at_25_C_kJ_per_mol": {"ωB97M-V": 25.9, "PBE0-D3(BJ)": 31.2, "r²SCAN-D4": 22.2, "LC-ωPBE-D3(BJ)": 32.8, "ωB97M-V in C-PCM": 22.2}, "energy_without_thermal_terms_by_ωB97M-V_kJ_per_mol": -65.3, "centre": "Si2", "centre's_charge": 1.76, "centre's_neighbours": [{"atoms": "Si2–N5", "group": "NH(Si), which leaves", "length_ang": 1.745, "bond_order": 0.74, "charge": -1.18, "hydrogen_bonds_accepted": 0}, {"atoms": "Si2–N1", "group": "NH₂", "length_ang": 1.762, "bond_order": 0.71, "charge": -1.0, "hydrogen_bonds_accepted": 1, "angle_from_the_leaving_atom": 123}, {"atoms": "Si2–O3", "group": "OH", "length_ang": 1.704, "bond_order": 0.66, "charge": -0.91, "hydrogen_bonds_accepted": 0, "angle_from_the_leaving_atom": 117}, {"atoms": "Si2–O4", "group": "OH", "length_ang": 1.776, "bond_order": 0.55, "charge": -0.9, "hydrogen_bonds_accepted": 1, "angle_from_the_leaving_atom": 94}, {"atoms": "Si2–O8", "group": "O(O)", "length_ang": 1.856, "bond_order": 0.46, "charge": -0.55, "hydrogen_bonds_accepted": 1, "angle_from_the_leaving_atom": 92}]}, {"point": "saddle 2", "what": "Between the two ends of its descents, H20 moves from O8 to N5.", "unstable_mode_per_cm": "951i", "that_mode_mostly_changes": ["N5–H20", "O8–H20"], "free_energy_at_25_C_kJ_per_mol": {"ωB97M-V": 52.5, "PBE0-D3(BJ)": 47.9, "r²SCAN-D4": 36.5, "LC-ωPBE-D3(BJ)": 53.9, "ωB97M-V in C-PCM": 51.2}, "energy_without_thermal_terms_by_ωB97M-V_kJ_per_mol": -30.2, "centre": "Si2", "centre's_charge": 1.77, "centre's_neighbours": [{"atoms": "Si2–N5", "group": "NH(Si), which leaves", "length_ang": 1.927, "bond_order": 0.48, "charge": -1.07, "hydrogen_bonds_accepted": 1}, {"atoms": "Si2–N1", "group": "NH₂", "length_ang": 1.745, "bond_order": 0.76, "charge": -1.01, "hydrogen_bonds_accepted": 1, "angle_from_the_leaving_atom": 90}, {"atoms": "Si2–O3", "group": "OH", "length_ang": 1.7, "bond_order": 0.65, "charge": -0.89, "hydrogen_bonds_accepted": 1, "angle_from_the_leaving_atom": 88}, {"atoms": "Si2–O4", "group": "OH", "length_ang": 1.742, "bond_order": 0.6, "charge": -0.95, "hydrogen_bonds_accepted": 0, "angle_from_the_leaving_atom": 175}, {"atoms": "Si2–O7", "group": "O(O)", "length_ang": 1.742, "bond_order": 0.62, "charge": -0.59, "hydrogen_bonds_accepted": 0, "angle_from_the_leaving_atom": 88}], "other_changing_bonds": [{"atoms": "N5–H20", "length_ang": 1.288, "bond_order": 0.42}, {"atoms": "O8–H20", "length_ang": 1.204, "bond_order": 0.43}]}, {"point": "intermediate 2", "what": "an adduct", "molecules": "Si₂H₉N₂O₄⁻ + 3 H₂O", "free_energy_at_25_C_kJ_per_mol": {"ωB97M-V": 40.9, "PBE0-D3(BJ)": 42.0, "r²SCAN-D4": 33.4, "LC-ωPBE-D3(BJ)": 44.3, "ωB97M-V in C-PCM": 44.2}, "energy_without_thermal_terms_by_ωB97M-V_kJ_per_mol": -46.0, "centre": "Si2", "centre's_charge": 1.79, "centre's_neighbours": [{"atoms": "Si2–N5", "group": "NH₂(Si), which leaves", "length_ang": 2.083, "bond_order": 0.34, "charge": -0.94, "hydrogen_bonds_accepted": 0}, {"atoms": "Si2–N1", "group": "NH₂", "length_ang": 1.742, "bond_order": 0.74, "charge": -1.02, "hydrogen_bonds_accepted": 1, "angle_from_the_leaving_atom": 87}, {"atoms": "Si2–O3", "group": "OH", "length_ang": 1.705, "bond_order": 0.66, "charge": -0.98, "hydrogen_bonds_accepted": 0, "angle_from_the_leaving_atom": 174}, {"atoms": "Si2–O4", "group": "OH", "length_ang": 1.686, "bond_order": 0.68, "charge": -0.93, "hydrogen_bonds_accepted": 0, "angle_from_the_leaving_atom": 84}, {"atoms": "Si2–O8", "group": "O(O)", "length_ang": 1.708, "bond_order": 0.66, "charge": -0.6, "hydrogen_bonds_accepted": 0, "angle_from_the_leaving_atom": 78}]}, {"point": "saddle 3", "what": "Between the two ends of its descents, Si2–N5 breaks.", "unstable_mode_per_cm": "132i", "that_mode_mostly_changes": ["Si2–N5"], "free_energy_at_25_C_kJ_per_mol": {"ωB97M-V": 41.5, "PBE0-D3(BJ)": 46.8, "r²SCAN-D4": 35.6, "LC-ωPBE-D3(BJ)": 51.5, "ωB97M-V in C-PCM": 42.0}, "energy_without_thermal_terms_by_ωB97M-V_kJ_per_mol": -33.7, "centre": "Si2", "centre's_charge": 1.84, "centre's_neighbours": [{"atoms": "Si2–N5", "group": "NH₂(Si), which leaves", "length_ang": 2.664, "bond_order": 0.12, "charge": -0.99, "hydrogen_bonds_accepted": 0}, {"atoms": "Si2–N1", "group": "NH₂", "length_ang": 1.721, "bond_order": 0.78, "charge": -1.02, "hydrogen_bonds_accepted": 1, "angle_from_the_leaving_atom": 79}, {"atoms": "Si2–O3", "group": "OH", "length_ang": 1.664, "bond_order": 0.72, "charge": -0.95, "hydrogen_bonds_accepted": 0, "angle_from_the_leaving_atom": 174}, {"atoms": "Si2–O4", "group": "OH", "length_ang": 1.658, "bond_order": 0.72, "charge": -0.92, "hydrogen_bonds_accepted": 0, "angle_from_the_leaving_atom": 78}, {"atoms": "Si2–O8", "group": "O(O)", "length_ang": 1.68, "bond_order": 0.69, "charge": -0.6, "hydrogen_bonds_accepted": 0, "angle_from_the_leaving_atom": 72}]}, {"point": "the products' complex", "molecules": "SiH₄NO₄⁻ + SiH₅N + 3 H₂O", "free_energy_at_25_C_kJ_per_mol": {"ωB97M-V": -8.9, "PBE0-D3(BJ)": -10.8, "r²SCAN-D4": -19.0, "LC-ωPBE-D3(BJ)": -2.8, "ωB97M-V in C-PCM": -14.2}, "energy_without_thermal_terms_by_ωB97M-V_kJ_per_mol": -80.6, "centre": "Si2", "centre's_charge": 1.83, "centre's_neighbours": [{"atoms": "Si2–N5", "group": "NH₂(Si), which leaves", "length_ang": 3.688, "bond_order": 0, "charge": -1.01, "hydrogen_bonds_accepted": 1}, {"atoms": "Si2–N1", "group": "NH₂", "length_ang": 1.709, "bond_order": 0.81, "charge": -1.07, "hydrogen_bonds_accepted": 0}, {"atoms": "Si2–O3", "group": "OH", "length_ang": 1.644, "bond_order": 0.74, "charge": -0.95, "hydrogen_bonds_accepted": 0}, {"atoms": "Si2–O4", "group": "O", "length_ang": 1.594, "bond_order": 0.92, "charge": -1.04, "hydrogen_bonds_accepted": 3}, {"atoms": "Si2–O7", "group": "O(O)", "length_ang": 1.72, "bond_order": 0.59, "charge": -0.58, "hydrogen_bonds_accepted": 0}]}], "barrier": {"at_25_C_kJ_per_mol": {"ωB97M-V": 52.5, "PBE0-D3(BJ)": 47.9, "r²SCAN-D4": 39.0, "LC-ωPBE-D3(BJ)": 53.9, "ωB97M-V in C-PCM": 51.2}, "range_over_the_methods_kJ_per_mol": 14.9, "that_range_as_percent_of_ωB97M-V's_barrier": 28, "by_ωB97M-V_it_runs": "from the separate reactants to saddle 2", "its_parts_by_ωB97M-V_kJ_per_mol": {"energy_in_a_vacuum": -95.6, "the_continuum": 65.4, "zero_point_energy": 15.0, "thermal_enthalpy": -9.7, "minus_T_times_entropy": 77.4}, "the_same_rise_by_the_structures'_B3LYP-D4_kJ_per_mol": 63.4}, "rates": [{"celsius": 25, "barrier_by_ωB97M-V_kJ_per_mol": 52.5, "log10_of_the_rate_per_second_with_1_mol_per_L_of_etchant": {"ωB97M-V": 3.6, "PBE0-D3(BJ)": 4.4, "r²SCAN-D4": 6.0, "LC-ωPBE-D3(BJ)": 3.3, "ωB97M-V in C-PCM": 3.8}, "log10_of_the_dilute_rate_constant_from_the_separate_reactants_by_ωB97M-V_L_per_mol_s": 3.6}, {"celsius": 80, "barrier_by_ωB97M-V_kJ_per_mol": 65.9, "log10_of_the_rate_per_second_with_1_mol_per_L_of_etchant": {"ωB97M-V": 3.1, "PBE0-D3(BJ)": 3.8, "r²SCAN-D4": 5.4, "LC-ωPBE-D3(BJ)": 2.9, "ωB97M-V in C-PCM": 3.3}}], "another_path": {"mechanism": "associative: the centre takes a new group, and the bond breaks afterwards", "points": ["the reactants' complex", {"point": "saddle 4", "what": "Between the two ends of its descents, Si2–O7 forms, H14 moves from O10 to O3 and H25 moves from O7 to O10.", "unstable_mode_per_cm": "76i", "that_mode_mostly_changes": ["Si2–O7"], "free_energy_at_25_C_kJ_per_mol": {"ωB97M-V": 55.3, "PBE0-D3(BJ)": 51.0, "r²SCAN-D4": 41.6, "LC-ωPBE-D3(BJ)": 56.4, "ωB97M-V in C-PCM": 62.6}, "energy_without_thermal_terms_by_ωB97M-V_kJ_per_mol": -18.2, "centre": "Si2", "centre's_charge": 1.81, "centre's_neighbours": [{"atoms": "Si2–N5", "group": "NH(Si), which leaves", "length_ang": 1.71, "bond_order": 0.77, "charge": -1.2, "hydrogen_bonds_accepted": 0}, {"atoms": "Si2–N1", "group": "NH₃", "length_ang": 1.876, "bond_order": 0.5, "charge": -0.78, "hydrogen_bonds_accepted": 0, "angle_from_the_leaving_atom": 101}, {"atoms": "Si2–O3", "group": "OH", "length_ang": 1.637, "bond_order": 0.78, "charge": -0.94, "hydrogen_bonds_accepted": 0, "angle_from_the_leaving_atom": 116}, {"atoms": "Si2–O4", "group": "O", "length_ang": 1.582, "bond_order": 0.96, "charge": -1.03, "hydrogen_bonds_accepted": 3, "angle_from_the_leaving_atom": 116}, {"atoms": "Si2–O7", "group": "O(O)", "length_ang": 2.989, "bond_order": 0.05, "charge": -0.6, "hydrogen_bonds_accepted": 1, "angle_from_the_leaving_atom": 75}], "other_changing_bonds": [{"atoms": "O7–H25", "length_ang": 1.4, "bond_order": 0.28}, {"atoms": "O10–H25", "length_ang": 1.08, "bond_order": 0.58}], "other_imaginary_modes_counted_as_real_per_cm": ["13i"]}, {"point": "intermediate 3", "what": "an adduct", "molecules": "Si₂H₉N₂O₄⁻ + 3 H₂O", "free_energy_at_25_C_kJ_per_mol": {"ωB97M-V": 9.3, "PBE0-D3(BJ)": 10.8, "r²SCAN-D4": 0.3, "LC-ωPBE-D3(BJ)": 12.2, "ωB97M-V in C-PCM": 7.8}, "energy_without_thermal_terms_by_ωB97M-V_kJ_per_mol": -72.4, "centre": "Si2", "centre's_charge": 1.77, "centre's_neighbours": [{"atoms": "Si2–N5", "group": "NH(Si), which leaves", "length_ang": 1.749, "bond_order": 0.72, "charge": -1.19, "hydrogen_bonds_accepted": 0}, {"atoms": "Si2–N1", "group": "NH₃", "length_ang": 2.047, "bond_order": 0.37, "charge": -0.76, "hydrogen_bonds_accepted": 0, "angle_from_the_leaving_atom": 88}, {"atoms": "Si2–O3", "group": "OH", "length_ang": 1.693, "bond_order": 0.68, "charge": -0.94, "hydrogen_bonds_accepted": 0, "angle_from_the_leaving_atom": 121}, {"atoms": "Si2–O4", "group": "O", "length_ang": 1.626, "bond_order": 0.83, "charge": -1.03, "hydrogen_bonds_accepted": 3, "angle_from_the_leaving_atom": 122}, {"atoms": "Si2–O7", "group": "O(O)", "length_ang": 1.808, "bond_order": 0.51, "charge": -0.57, "hydrogen_bonds_accepted": 0, "angle_from_the_leaving_atom": 86}]}, {"point": "saddle 5", "what": "Between the two ends of its descents, H22 moves from O7 to N5.", "unstable_mode_per_cm": "791i", "that_mode_mostly_changes": ["O7–H22", "N5–H22"], "free_energy_at_25_C_kJ_per_mol": {"ωB97M-V": 42.7, "PBE0-D3(BJ)": 33.4, "r²SCAN-D4": 21.5, "LC-ωPBE-D3(BJ)": 40.2, "ωB97M-V in C-PCM": 48.2}, "energy_without_thermal_terms_by_ωB97M-V_kJ_per_mol": -34.7, "note": "By ωB97M-V, with the thermal terms, it lies under a neighbouring minimum, and so is no barrier from that side.", "centre": "Si2", "centre's_charge": 1.78, "centre's_neighbours": [{"atoms": "Si2–N5", "group": "NH₂(Si), which leaves", "length_ang": 1.92, "bond_order": 0.48, "charge": -1.05, "hydrogen_bonds_accepted": 0}, {"atoms": "Si2–N1", "group": "NH₃", "length_ang": 2.001, "bond_order": 0.4, "charge": -0.75, "hydrogen_bonds_accepted": 0, "angle_from_the_leaving_atom": 169}, {"atoms": "Si2–O3", "group": "O", "length_ang": 1.603, "bond_order": 0.88, "charge": -1.08, "hydrogen_bonds_accepted": 2, "angle_from_the_leaving_atom": 96}, {"atoms": "Si2–O4", "group": "OH", "length_ang": 1.686, "bond_order": 0.69, "charge": -0.93, "hydrogen_bonds_accepted": 0, "angle_from_the_leaving_atom": 95}, {"atoms": "Si2–O8", "group": "O(O)", "length_ang": 1.724, "bond_order": 0.65, "charge": -0.61, "hydrogen_bonds_accepted": 0, "angle_from_the_leaving_atom": 89}], "other_changing_bonds": [{"atoms": "N5–H22", "length_ang": 1.214, "bond_order": 0.49}, {"atoms": "O7–H22", "length_ang": 1.288, "bond_order": 0.35}], "other_imaginary_modes_counted_as_real_per_cm": ["7i"]}, {"point": "intermediate 4", "what": "an adduct", "molecules": "Si₂H₉N₂O₄⁻ + 3 H₂O", "free_energy_at_25_C_kJ_per_mol": {"ωB97M-V": 47.8, "PBE0-D3(BJ)": 42.1, "r²SCAN-D4": 31.9, "LC-ωPBE-D3(BJ)": 47.1, "ωB97M-V in C-PCM": 57.7}, "energy_without_thermal_terms_by_ωB97M-V_kJ_per_mol": -37.4, "centre": "Si2", "centre's_charge": 1.78, "centre's_neighbours": [{"atoms": "Si2–N5", "group": "NH₂(Si), which leaves", "length_ang": 1.967, "bond_order": 0.43, "charge": -0.98, "hydrogen_bonds_accepted": 0}, {"atoms": "Si2–N1", "group": "NH₃", "length_ang": 1.984, "bond_order": 0.41, "charge": -0.75, "hydrogen_bonds_accepted": 0, "angle_from_the_leaving_atom": 171}, {"atoms": "Si2–O3", "group": "O", "length_ang": 1.602, "bond_order": 0.88, "charge": -1.07, "hydrogen_bonds_accepted": 2, "angle_from_the_leaving_atom": 94}, {"atoms": "Si2–O4", "group": "OH", "length_ang": 1.684, "bond_order": 0.69, "charge": -0.92, "hydrogen_bonds_accepted": 0, "angle_from_the_leaving_atom": 93}, {"atoms": "Si2–O8", "group": "O(O)", "length_ang": 1.705, "bond_order": 0.68, "charge": -0.63, "hydrogen_bonds_accepted": 0, "angle_from_the_leaving_atom": 90}]}, {"point": "saddle 6", "what": "Between the two ends of its descents, Si2–N5 breaks.", "unstable_mode_per_cm": "159i", "that_mode_mostly_changes": ["Si2–N5"], "free_energy_at_25_C_kJ_per_mol": {"ωB97M-V": 58.1, "PBE0-D3(BJ)": 60.7, "r²SCAN-D4": 46.7, "LC-ωPBE-D3(BJ)": 66.0, "ωB97M-V in C-PCM": 67.4}, "energy_without_thermal_terms_by_ωB97M-V_kJ_per_mol": -25.4, "centre": "Si2", "centre's_charge": 1.81, "centre's_neighbours": [{"atoms": "Si2–N5", "group": "NH₂(Si), which leaves", "length_ang": 2.387, "bond_order": 0.22, "charge": -0.97, "hydrogen_bonds_accepted": 0}, {"atoms": "Si2–N1", "group": "NH₃", "length_ang": 1.903, "bond_order": 0.47, "charge": -0.78, "hydrogen_bonds_accepted": 0, "angle_from_the_leaving_atom": 171}, {"atoms": "Si2–O3", "group": "OH", "length_ang": 1.662, "bond_order": 0.72, "charge": -0.91, "hydrogen_bonds_accepted": 0, "angle_from_the_leaving_atom": 85}, {"atoms": "Si2–O4", "group": "O", "length_ang": 1.582, "bond_order": 0.99, "charge": -1.1, "hydrogen_bonds_accepted": 2, "angle_from_the_leaving_atom": 89}, {"atoms": "Si2–O7", "group": "O(O)", "length_ang": 1.678, "bond_order": 0.67, "charge": -0.62, "hydrogen_bonds_accepted": 0, "angle_from_the_leaving_atom": 80}]}, "the products' complex"], "barrier_at_25_C_kJ_per_mol": {"ωB97M-V": 58.1, "PBE0-D3(BJ)": 60.7, "r²SCAN-D4": 46.7, "LC-ωPBE-D3(BJ)": 66.0, "ωB97M-V in C-PCM": 67.4}}, "net_reaction": {"about": "That bond's reaction with the neutral reagent, between separate molecules in the continuum with no explicit water, each at 1 mol/L but for water, which is pure. Against eight measured equilibria, ωB97M-V's net reactions are 28 kJ/mol (109%) too favourable for the four in which HF replaces a borate's OH, and 6 (47%) off on average for the rest.", "smiles": "N[Si](O)(O)N[SiH3] + OO >> N[SiH3] + N[Si](O)(O)OO", "free_energy_at_25_C_kJ_per_mol": {"ωB97M-V": -18.3, "PBE0-D3(BJ)": -14.0, "r²SCAN-D4": -23.7, "LC-ωPBE-D3(BJ)": -11.6, "CCSD(T)": -17.2, "ωB97M-V in C-PCM": -22.9}, "energy_without_thermal_terms_by_ωB97M-V_kJ_per_mol": -13.6}, "other_saddles_or_held_points": {"about": "These are the structures' own B3LYP-D4 energies, with no thermal terms, above the reactants' complex. None is on the paths above.", "list": [{"between": ["the products' complex", "an adduct"], "is_a_saddle": true, "energy_kJ_per_mol": 43.8, "changing_bonds_ang": ["Si–N 2.35"]}, {"between": ["intermediate 2", "an adduct"], "is_a_saddle": true, "energy_kJ_per_mol": 51.9, "changing_bonds_ang": ["O–H 1.15", "O–H 1.29"]}, {"between": ["the products' complex", "an adduct"], "is_a_saddle": true, "energy_kJ_per_mol": 57.1, "changing_bonds_ang": ["Si–N 2.34"]}, {"between": ["intermediate 4", "an adduct"], "is_a_saddle": true, "energy_kJ_per_mol": 71.2, "changing_bonds_ang": ["O–H 1.17", "O–H 1.03", "O–H 1.55", "O–H 1.27"]}]}, "starts_in_the_search": 9015, "series": ["Si–NHSiH₃, with NH₂ or OH on the centre, in which what changes is the number of OH groups on the centre", "Si(NH₂)(OH)₂–NHSiH₃ with each etchant"], "structures_ang": {"the separate cluster": ["N 1.125 -1.254 0.279", "Si 0.935 0.319 -0.343", "O 1.594 0.679 -1.817", "O 1.819 1.352 0.594", "N -0.753 0.600 -0.397", "Si -1.995 -0.100 0.591", "H 2.022 -1.561 0.650", "H 0.606 -2.039 -0.111", "H 1.221 0.232 -2.591", "H 1.634 1.355 1.545", "H -1.071 1.319 -1.048", "H -1.664 -0.005 2.036", "H -2.218 -1.538 0.284", "H -3.253 0.641 0.328"], "the reactants' complex": ["N -1.024 -0.608 -0.732", "Si -0.244 -0.927 0.800", "O 0.654 -2.318 0.577", "O 0.700 0.297 1.205", "N -1.466 -1.324 1.960", "Si -3.176 -1.394 1.754", "O 3.040 0.134 0.152", "O 2.863 -1.025 -0.699", "O 1.135 -0.063 -2.482", "O 1.364 2.686 -2.141", "O 0.099 2.649 0.254", "H -1.573 0.251 -0.795", "H -1.564 -1.366 -1.149", "H 1.509 -2.125 0.140", "H 2.301 -0.666 -1.452", "H -1.139 -1.510 2.909", "H -3.783 -1.778 3.054", "H -3.586 -2.391 0.728", "H -3.761 -0.092 1.329", "H 2.119 0.218 0.608", "H 1.236 0.917 -2.427", "H 0.336 -0.258 -1.918", "H 0.942 2.730 -1.242", "H 2.294 2.912 -1.992", "H 0.398 3.306 0.900", "H 0.326 1.746 0.659"], "saddle 1": ["N 0.621 1.480 0.787", "Si 0.046 0.858 -0.719", "O -0.060 2.221 -1.694", "O 1.154 -0.007 -1.607", "N -1.591 0.299 -0.793", "Si -2.758 0.646 -2.022", "O 0.237 -1.187 0.635", "O -0.374 -2.253 -0.154", "O 3.415 0.844 1.019", "O 2.714 -1.882 1.092", "O -1.547 -0.862 2.538", "H 0.396 0.963 1.635", "H 0.443 2.472 0.941", "H 0.753 2.498 -2.139", "H 1.397 -0.842 -1.180", "H -1.979 -0.018 0.097", "H -3.298 2.033 -1.982", "H -3.904 -0.284 -1.849", "H -2.158 0.436 -3.362", "H -1.021 -1.743 -0.684", "H 2.486 1.164 0.904", "H 3.298 -0.130 1.080", "H 2.751 -2.293 1.968", "H 1.737 -1.661 0.942", "H -1.913 -1.740 2.715", "H -0.844 -1.012 1.831"], "intermediate 1": ["N -0.012 -0.285 -1.397", "Si -0.115 0.510 0.173", "O 0.806 -0.096 1.472", "O -1.540 -0.475 0.563", "N -0.949 2.022 0.420", "Si -2.636 2.279 0.625", "O 2.060 2.102 0.753", "O 1.444 1.374 -0.343", "O -0.898 -3.182 0.466", "O 3.436 -0.477 -0.848", "O 1.456 -2.581 -1.085", "H 0.491 0.219 -2.126", "H -0.908 -0.592 -1.774", "H 0.318 -0.630 2.113", "H -1.861 -0.389 1.471", "H -0.391 2.865 0.296", "H -3.182 1.649 1.859", "H -3.468 1.782 -0.506", "H -2.862 3.746 0.734", "H 2.737 0.203 -0.685", "H -0.058 -3.157 -0.036", "H -1.168 -2.233 0.500", "H 1.990 1.445 1.477", "H 2.923 -1.305 -0.933", "H 1.485 -3.043 -1.937", "H 0.903 -1.751 -1.252"], "saddle 2": ["N -2.077 -0.672 0.335", "Si -0.367 -0.833 0.643", "O 0.362 -0.560 2.154", "O -0.554 -2.555 0.830", "N -0.115 1.041 0.269", "Si 0.074 2.243 1.522", "O 0.801 -1.175 -0.603", "O 1.599 -0.030 -1.046", "O 3.148 -0.264 1.272", "O -2.258 -0.474 -2.549", "O 0.328 0.317 -3.392", "H -2.680 -1.455 0.582", "H -2.542 0.209 0.544", "H 0.364 -1.340 2.727", "H 0.282 -3.040 0.843", "H -0.798 1.357 -0.426", "H 1.430 2.187 2.110", "H -0.936 2.115 2.604", "H -0.110 3.583 0.901", "H 0.914 0.765 -0.456", "H 2.325 -0.358 1.790", "H 2.802 -0.148 0.358", "H -1.357 -0.209 -2.839", "H -2.190 -0.569 -1.567", "H 0.679 -0.319 -4.034", "H 0.877 0.185 -2.571"], "intermediate 2": ["N -2.292 -0.018 -0.077", "Si -0.752 0.503 0.550", "O -0.841 -0.355 2.020", "O -0.633 2.058 1.188", "N -0.453 1.471 -1.271", "Si 1.251 1.927 -1.600", "O 1.334 -1.173 0.920", "O 0.680 -0.242 -0.005", "O 0.480 -3.404 -0.090", "O -1.702 -2.424 -1.543", "O 2.901 0.563 2.129", "H -2.794 0.555 -0.754", "H -2.947 -0.376 0.616", "H 2.760 1.377 1.625", "H 0.838 -2.552 0.340", "H -1.068 2.292 -1.284", "H 1.214 3.120 -2.486", "H 1.945 2.297 -0.353", "H 1.915 0.824 -2.318", "H -0.636 2.051 2.156", "H 0.155 -3.942 0.647", "H -0.796 0.858 -2.019", "H -0.022 -0.905 2.038", "H -1.918 -1.589 -1.057", "H -0.939 -2.798 -1.043", "H 2.318 -0.121 1.671"], "saddle 3": ["N -2.280 -0.033 -0.009", "Si -0.809 0.340 0.803", "O -0.891 -0.567 2.196", "O -0.703 1.919 1.301", "N -0.457 1.613 -1.510", "Si 1.240 1.967 -1.716", "O 1.321 -1.191 0.986", "O 0.590 -0.262 0.093", "O 0.506 -3.409 -0.107", "O -1.672 -2.402 -1.560", "O 2.788 0.683 2.134", "H -2.662 0.630 -0.679", "H -3.026 -0.366 0.602", "H 2.653 1.439 1.545", "H 0.848 -2.571 0.354", "H -1.066 2.428 -1.411", "H 1.457 3.092 -2.671", "H 1.848 2.378 -0.430", "H 1.916 0.773 -2.268", "H -0.317 2.040 2.182", "H 0.186 -3.977 0.609", "H -0.853 1.013 -2.236", "H -0.066 -1.109 2.201", "H -1.896 -1.584 -1.053", "H -0.912 -2.787 -1.065", "H 2.258 -0.060 1.710"], "the products' complex": ["N -1.689 -1.786 -2.004", "Si -0.981 -0.611 -0.986", "O -0.725 0.733 -1.897", "O 0.273 -1.186 -0.188", "N 0.847 2.561 -0.536", "Si 0.143 3.094 0.964", "O -2.118 0.045 0.125", "O -2.564 -0.963 1.077", "O -0.187 -1.082 2.393", "O 1.070 -3.696 -0.466", "O 2.602 0.091 -0.133", "H -1.655 -2.765 -1.729", "H -2.557 -1.583 -2.497", "H -0.202 1.455 -1.440", "H 0.107 -1.117 1.430", "H -1.804 -0.991 1.720", "H -1.178 3.707 0.680", "H 0.961 4.097 1.700", "H -0.022 1.902 1.826", "H 1.106 3.294 -1.199", "H 0.084 -0.206 2.708", "H 1.635 1.908 -0.433", "H 0.767 -2.744 -0.390", "H 1.450 -3.763 -1.353", "H 1.725 -0.393 -0.153", "H 2.912 0.000 0.779"], "saddle 4": ["N -1.173 1.182 2.036", "Si -0.322 0.070 0.788", "O 0.462 -0.861 1.882", "O 0.557 1.035 -0.105", "N -1.665 -0.659 0.022", "Si -1.855 -1.336 -1.565", "O 0.861 -1.711 -1.301", "O 1.794 -0.659 -1.721", "O 2.287 2.709 1.026", "O 1.877 -2.748 0.704", "O -0.615 2.500 -1.998", "H -0.491 1.662 2.637", "H -1.810 0.678 2.666", "H 1.043 -1.598 1.525", "H 3.013 2.162 1.359", "H -2.470 -0.834 0.628", "H -1.504 -2.770 -1.709", "H -1.233 -0.512 -2.626", "H -3.332 -1.284 -1.805", "H 1.449 0.104 -1.180", "H 1.652 2.059 0.608", "H -0.187 1.940 -1.289", "H 2.830 -2.581 0.698", "H -1.729 1.916 1.580", "H 1.489 -2.323 -0.210", "H -0.929 1.859 -2.652"], "intermediate 3": ["N -0.570 0.036 2.159", "Si 0.214 -0.476 0.339", "O 1.518 -1.037 1.261", "O 0.252 1.095 -0.079", "N -1.200 -1.472 0.082", "Si -1.475 -2.702 -1.095", "O 0.842 -1.191 -1.199", "O 2.253 -0.936 -1.425", "O -2.058 2.348 -0.110", "O 1.329 2.782 1.622", "O 1.739 1.644 -2.090", "H 0.055 0.702 2.621", "H -0.695 -0.753 2.798", "H 2.250 -1.310 0.685", "H -1.180 1.850 -0.109", "H -1.997 -1.314 0.694", "H -1.529 -2.225 -2.503", "H -2.813 -3.285 -0.790", "H -0.491 -3.816 -1.043", "H 2.232 -0.010 -1.787", "H -2.667 1.768 -0.589", "H 1.084 1.476 -1.317", "H 0.935 2.120 0.969", "H -1.476 0.505 2.073", "H 2.253 2.512 1.718", "H 1.193 1.689 -2.889"], "saddle 5": ["N -0.983 1.214 2.040", "Si 0.423 0.324 0.930", "O -0.191 0.858 -0.450", "O 1.502 1.272 1.815", "N 1.788 -0.770 0.138", "Si 2.021 -0.626 -1.598", "O 0.304 -2.358 1.207", "O -0.230 -1.080 1.688", "O -1.605 -2.963 -0.612", "O -2.071 -0.416 -1.694", "O -1.162 3.271 -0.678", "H -0.885 1.062 3.048", "H -1.919 0.896 1.776", "H -2.115 3.183 -0.534", "H -0.895 -2.770 0.059", "H 2.679 -0.783 0.645", "H 0.856 -1.174 -2.321", "H 2.307 0.761 -2.031", "H 3.210 -1.451 -1.951", "H 2.434 1.192 1.569", "H -1.791 -2.089 -1.025", "H 1.219 -1.775 0.512", "H -1.322 0.078 -1.215", "H -0.961 2.226 1.885", "H -1.817 -0.412 -2.628", "H -0.797 2.332 -0.577"], "intermediate 4": ["N -1.014 1.209 2.032", "Si 0.384 0.296 0.959", "O -0.192 0.807 -0.445", "O 1.475 1.244 1.824", "N 1.801 -0.794 0.138", "Si 1.992 -0.575 -1.615", "O 0.230 -2.416 1.270", "O -0.243 -1.096 1.718", "O -1.560 -2.985 -0.598", "O -2.119 -0.427 -1.662", "O -1.033 3.266 -0.733", "H -0.926 1.068 3.042", "H -1.949 0.890 1.763", "H -1.991 3.227 -0.601", "H -0.878 -2.776 0.112", "H 2.700 -0.763 0.629", "H 0.818 -1.115 -2.325", "H 2.270 0.835 -1.952", "H 3.181 -1.377 -2.013", "H 2.409 1.168 1.586", "H -1.772 -2.115 -1.002", "H 1.360 -1.741 0.416", "H -1.356 0.055 -1.194", "H -0.987 2.219 1.865", "H -1.883 -0.417 -2.600", "H -0.717 2.313 -0.613"], "saddle 6": ["N -0.976 -2.238 1.056", "Si -0.995 -0.635 0.031", "O -2.326 -1.134 -0.830", "O -1.091 0.442 1.185", "N -0.884 1.155 -1.545", "Si -0.012 0.834 -3.041", "O 0.464 -0.983 -0.722", "O 1.471 -1.497 0.237", "O 0.063 -0.116 3.505", "O 2.829 0.659 0.528", "O 0.693 2.417 0.889", "H -1.346 -3.056 0.562", "H -1.462 -2.168 1.954", "H -2.699 -0.521 -1.477", "H 3.361 0.562 1.331", "H -1.820 1.546 -1.684", "H -0.341 1.855 -4.073", "H 1.440 0.889 -2.771", "H -0.408 -0.489 -3.575", "H 2.305 -0.227 0.441", "H 0.956 -0.404 3.265", "H -0.375 0.088 2.624", "H -0.383 1.817 -0.942", "H 0.032 -2.398 1.227", "H 1.509 1.879 0.771", "H -0.005 1.722 1.054"]}, "run_times": ["search by a learned potential (OrbMol-v2) plus a model of solvation (26 atoms): 813 s on 32 vCPUs (AMD EPYC).", "convergence of saddles, with the descents to their ends, by B3LYP-D4 in C-PCM water, in PySCF, 10 runs (26 atoms): 439 to 708 s each on 8 vCPUs (AMD EPYC, Intel Xeon).", "relaxation of the lowest candidates by B3LYP-D4 in C-PCM water, in PySCF, 6 runs (26 atoms): 277 to 465 s each on 8 vCPUs (AMD EPYC, Intel Xeon).", "vibrations by B3LYP-D4 in C-PCM water, in PySCF, 13 runs (14 to 26 atoms): 113 to 1,130 s each on 16 vCPUs (AMD EPYC, Intel Xeon).", "def2-TZVPD single points in PySCF, in four functionals in SMD water, and in ωB97M-V also in C-PCM and a vacuum, 19 runs (4 to 26 atoms): 22 to 1,436 s each on 4 vCPUs (AMD EPYC, Intel Xeon).", "search by a learned potential (OrbMol-v2) plus a model of solvation, 3 runs (11 to 14 atoms): 45 to 329 s each on 16 vCPUs (AMD EPYC).", "relaxation of the lowest candidates by B3LYP-D4 in C-PCM water, in PySCF, 5 runs (4 to 14 atoms): 19 to 165 s each on 4 vCPUs (AMD EPYC).", "vibrations by B3LYP-D4 in C-PCM water, in PySCF, 4 runs (4 to 12 atoms): 13 to 206 s each on 4 vCPUs (AMD EPYC).", "search by a learned potential (OrbMol-v2) plus a model of solvation, 2 runs (4 to 7 atoms): 22 to 60 s each on 4 vCPUs (AMD EPYC)."]}